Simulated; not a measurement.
{"formula": "CaZn2MnF8", "space_group": "I-4", "property": "electronic permittivity and Born charges", "method": {"name": "HSE06 perturbation theory, with the ions held, on the structure from r²SCAN+U (U = 1.7 eV on Mn), in its magnetic order", "program": "dft", "known_error": "In our tests of HSE06 on 15 magnetic insulators, beside four in which it gave no value or didn't finish, the electronic permittivity was typically 6% from the measured one, and no crystal's mean error was much over 10%, except in two compounds of Eu, whose values were 20 and 51% too high."}, "notes": ["The indices and the reflectance, at normal incidence, hold well below the gap and above the vibrations, and the polarisability is by Clausius and Mossotti's relation. A single permittivity is a mean over directions, and the single index and the reflectance follow from the mean electronic permittivity. The principal indices are listed lowest first, and the birefringence is their spread.", "Tensors have x along a and y in the plane of a and b, and a Born tensor is that of the atom at its site's listed position, with a row for each direction of the field. An element's sites are numbered in the structure's order.", "The structure's stability wasn't tested in HSE06.", "The remaining notes are on the crystal's structure and ground state.", "In our tests on five chlorides and bromides, the gap in r²SCAN with a U was up to 1.5 eV too narrow. We have tested no fluoride, whose gap may be several eV too narrow.", "r²SCAN+U can choose the wrong magnetic order, or give one to a crystal that really has none."], "caution": "The crystal's structure or ground state is in some doubt; see the notes after the results.", "structure": {"cell": {"a": 5.18, "c": 10.783}, "sites": [["Ca", "2a", 0, 0, 0], ["Zn", "2b", 0, 0, 0.5], ["Zn", "2c", 0, 0.5, 0.25], ["Mn", "2d", 0, 0.5, 0.75], ["F", "8g", 0.1806, 0.2619, 0.5928], ["F", "8g", 0.1931, 0.7624, 0.1627]], "relaxed_in": "r²SCAN+U (U = 1.7 eV on Mn)", "starting_structure": "a calculated one from the Alexandria database"}, "values": {"electronic_permittivity": 2.28, "refractive_index": 1.51, "principal_refractive_indices": [1.504, 1.514, 1.514], "birefringence": 0.01, "reflectance_below_the_gap": 0.041, "electronic_polarisability_Å3_per_formula_unit": 10.3, "electronic_permittivity_tensor": [[2.29, 0, 0], [0, 2.29, 0], [0, 0, 2.26]], "born_charges_e": [{"site": "Ca", "mean": 2.39, "tensor": [[2.37, 0.02, 0], [-0.02, 2.37, 0], [0, 0, 2.44]]}, {"site": "Zn1", "mean": 2.18, "tensor": [[2.2, -0.03, 0], [0.03, 2.2, 0], [0, 0, 2.15]]}, {"site": "Zn2", "mean": 2.19, "tensor": [[2.28, -0.01, 0], [0.01, 2.28, 0], [0, 0, 2.0]]}, {"site": "Mn", "mean": 2.45, "tensor": [[2.45, 0.02, 0], [-0.02, 2.45, 0], [0, 0, 2.47]]}, {"site": "F1", "mean": -1.16, "tensor": [[-1.11, -0.17, 0.03], [-0.17, -1.19, -0.2], [0.02, -0.22, -1.16]]}, {"site": "F2", "mean": -1.15, "tensor": [[-1.15, -0.24, -0.03], [-0.23, -1.19, 0.12], [-0.02, 0.15, -1.11]]}]}, "ground_state": {"method": "r²SCAN+U", "program": "dft", "energy_above_hull_meV_per_atom": 27, "magnetic_order": "ferromagnetic", "kind_of_order_is_decided_in_this_method": false}, "notes_on_the_results": {"notes": ["The remaining notes are on the crystal's structure and ground state.", "The magnetic order is undecided, since the lowest states are too close to rank with confidence.", "The gap depends on the order: in r²SCAN+U and on the same k-points, another state, with opposed spins and no net moment, has a gap that is 0.17 eV wider."]}, "run_times": {"this_property": ["HSE06 single point (12 atoms, 16 k-points, spin-polarised): 16 s on 16 vCPUs (AMD EPYC).", "HSE06 DFPT permittivity and Born charges with their ground state (12 atoms, 16 k-points, further k-points of its own for the field's response, spin-polarised): 78 s on 16 vCPUs (AMD EPYC).", "Together these used 25 vCPU-minutes."]}}